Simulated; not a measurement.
{"material": "amorphous Lu₀.₇Zr₀.₃O₁.₆₅ on 4H-SiC", "family": "amorphous insulators on GaN and silicon carbide", "design": {"channel": "4H-SiC", "host": "Lu", "guest": "Zr", "share": 0.3, "nitrogen": 0}, "what": "one periodic stack of amorphous Lu₀.₇Zr₀.₃O₁.₆₅ and 4H-SiC(0001), with two interfaces", "formula": "Lu24Zr10C120H24O68Si120", "method": "Quenched from the melt with the learned potential PET-MAD, and partly relaxed in r²SCAN with the channel's inner planes held. The barriers use this stack's line-up, HSE06 edges for the channel, and dielectric-dependent PBE0 edges for the vibrating glass. The channel is two mirrored halves, whose backs are capped with hydrogen and face each other across a gap.", "check_against_measurements": {"summary": "Barriers for holes were compared with 18 photoemission values from three groups, mostly of simple oxides on GaN. A change of insulator within one group's values was 0.63 eV off, against 1.03 eV for predicting no change, but among the metal oxides alone it was hardly better than predicting no change. Barriers for electrons failed the same check (1.6 eV off, no better than no change), and oxynitrides, the interface's own dipole and the other properties are unchecked.", "properties": {"barrier for holes": {"bar": "missed, with an error in a change of 0.63 eV, where 0.5 was allowed and predicting no change gives 1.03", "least_change_taken_as_resolved": "0.65 eV"}}, "failed": {"barrier for electrons": "an error in a change of 1.63 eV, against a bar of 0.50 and 1.60 for predicting no change"}}, "known_limit": "Against 12 measured cases on GaN and SiC, ten of this method's conduction edges were within about 0.8 eV, as often high as low. MgO's was about 3 eV too low, and that of an oxide of Al and Ti 1.5 eV too high. So a change in the barrier for electrons between insulators was no better than predicting none.", "caveats": ["By our own rule, a cell is partly crystallised if its cations' strongest Bragg peak is over half a perfect crystal's. Glassy ones have 0.15 to 0.4 of it, and some lie between.", "The hybrid's gaps of these glasses can miss those of real films by about 2 eV either way. Silica's is 9.9 eV against a measured 8.9 (Afanas'ev and Stesmans, 2000), and MgO's barriers on GaN are 2.3 eV for holes and 0.1 for electrons, against a measured 1.2 and 2.8 (Supardan and colleagues, 2019)."], "quench_ps": 13.8, "partly_crystallised": false, "strongest_bragg_peak_of_the_cations": 0.488, "barriers_ev": {"electrons": 0.671, "holes": 2.015}, "r2scan_gap_at_one_k_point_ev": 2.823, "largest_force_left_ev_angstrom": 0.33, "structure_from_learned_potential": {"lattice_angstrom": [[9.228, 5.328, 0.0], [-9.228, 5.328, 0.0], [0.0, 0.0, 44.103]], "sites_fractional": [["Si", 0.9987, 0.5028, 0.621], ["Si", 0.1604, 0.831, 0.6221], ["Si", 0.0007, 0.0008, 0.6213], ["Si", 0.1657, 0.3344, 0.6226], ["Si", 0.3344, 0.676, 0.6207], ["Si", 0.3322, 0.1668, 0.6213], ["Si", 0.4981, 0.5049, 0.6224], ["Si", 0.6619, 0.8402, 0.6203], ["Si", 0.5015, 0.0092, 0.6218], ["Si", 0.6654, 0.3425, 0.6212], ["Si", 0.8292, 0.6729, 0.6215], ["Si", 0.8337, 0.1718, 0.6229], ["C", 0.165, 0.6685, 0.6068], ["C", 0.3302, 0.9997, 0.6078], ["C", 0.1664, 0.1693, 0.6075], ["C", 0.3315, 0.5039, 0.6083], ["C", 0.4983, 0.841, 0.6063], ["C", 0.4965, 0.3373, 0.6074], ["C", 0.6625, 0.6709, 0.6073], ["C", 0.8336, 0.0046, 0.608], ["C", 0.6686, 0.174, 0.6076], ["C", 0.8337, 0.5069, 0.6073], ["C", 0.9975, 0.8348, 0.6068], ["C", 0.0, 0.3354, 0.6079], ["Si", 0.1663, 0.667, 0.5642], ["Si", 0.3326, 0.9996, 0.5646], ["Si", 0.1667, 0.1673, 0.5644], ["Si", 0.3329, 0.5003, 0.5647], ["Si", 0.4995, 0.8347, 0.5639], ["Si", 0.4992, 0.3341, 0.5644], ["Si", 0.6657, 0.667, 0.5643], ["Si", 0.8335, 0.001, 0.5646], ["Si", 0.6673, 0.1679, 0.5646], ["Si", 0.8336, 0.5014, 0.5644], ["Si", 0.9996, 0.8334, 0.5642], ["Si", 0.9999, 0.3334, 0.5646], ["C", 0.1667, 0.5, 0.5501], ["C", 0.3333, 0.8333, 0.5501], ["C", 0.1667, 1.0, 0.5501], ["C", 0.3333, 0.3333, 0.5501], ["C", 0.5, 0.6667, 0.5501], ["C", 0.5, 0.1667, 0.5501], ["C", 0.6667, 0.5, 0.5501], ["C", 0.8333, 0.8333, 0.5501], ["C", 0.6667, 1.0, 0.5501], ["C", 0.8333, 0.3333, 0.5501], ["C", 0.0, 0.6667, 0.5501], ["C", 0.0, 0.1667, 0.5501], ["Si", 0.1667, 0.5, 0.5072], ["Si", 0.3333, 0.8333, 0.5072], ["Si", 0.1667, 1.0, 0.5072], ["Si", 0.3333, 0.3333, 0.5072], ["Si", 0.5, 0.6667, 0.5072], ["Si", 0.5, 0.1667, 0.5072], ["Si", 0.6667, 0.5, 0.5072], ["Si", 0.8333, 0.8333, 0.5072], ["Si", 0.6667, 1.0, 0.5072], ["Si", 0.8333, 0.3333, 0.5072], ["Si", 0.0, 0.6667, 0.5072], ["Si", 0.0, 0.1667, 0.5072], ["C", 0.1667, 0.6667, 0.4929], ["C", 0.3333, 0.0, 0.4929], ["C", 0.1667, 0.1667, 0.4929], ["C", 0.3333, 0.5, 0.4929], ["C", 0.5, 0.8333, 0.4929], ["C", 0.5, 0.3333, 0.4929], ["C", 0.6667, 0.6667, 0.4929], ["C", 0.8333, 0.0, 0.4929], ["C", 0.6667, 0.1667, 0.4929], ["C", 0.8333, 0.5, 0.4929], ["C", 0.0, 0.8333, 0.4929], ["C", 0.0, 0.3333, 0.4929], ["Si", 0.1667, 0.6667, 0.4501], ["Si", 0.3333, 0.0, 0.4501], ["Si", 0.1667, 0.1667, 0.4501], ["Si", 0.3333, 0.5, 0.4501], ["Si", 0.5, 0.8333, 0.4501], ["Si", 0.5, 0.3333, 0.4501], ["Si", 0.6667, 0.6667, 0.4501], ["Si", 0.8333, 0.0, 0.4501], ["Si", 0.6667, 0.1667, 0.4501], ["Si", 0.8333, 0.5, 0.4501], ["Si", 0.0, 0.8333, 0.4501], ["Si", 0.0, 0.3333, 0.4501], ["C", 1.0, 0.5, 0.4359], ["C", 0.1667, 0.8333, 0.4359], ["C", 0.0, 0.0, 0.4359], ["C", 0.1667, 0.3333, 0.4359], ["C", 0.3333, 0.6667, 0.4359], ["C", 0.3333, 0.1667, 0.4359], ["C", 0.5, 0.5, 0.4359], ["C", 0.6667, 0.8333, 0.4359], ["C", 0.5, 1.0, 0.4359], ["C", 0.6667, 0.3333, 0.4359], ["C", 0.8333, 0.6667, 0.4359], ["C", 0.8333, 0.1667, 0.4359], ["Si", 1.0, 0.5, 0.393], ["Si", 0.1667, 0.8333, 0.393], ["Si", 0.0, 0.0, 0.393], ["Si", 0.1667, 0.3333, 0.393], ["Si", 0.3333, 0.6667, 0.393], ["Si", 0.3333, 0.1667, 0.393], ["Si", 0.5, 0.5, 0.393], ["Si", 0.6667, 0.8333, 0.393], ["Si", 0.5, 1.0, 0.393], ["Si", 0.6667, 0.3333, 0.393], ["Si", 0.8333, 0.6667, 0.393], ["Si", 0.8333, 0.1667, 0.393], ["C", 0.1667, 0.6667, 0.3787], ["C", 0.3333, 0.0, 0.3787], ["C", 0.1667, 0.1667, 0.3787], ["C", 0.3333, 0.5, 0.3787], ["C", 0.5, 0.8333, 0.3787], ["C", 0.5, 0.3333, 0.3787], ["C", 0.6667, 0.6667, 0.3787], ["C", 0.8333, 0.0, 0.3787], ["C", 0.6667, 0.1667, 0.3787], ["C", 0.8333, 0.5, 0.3787], ["C", 0.0, 0.8333, 0.3787], ["C", 0.0, 0.3333, 0.3787], ["H", 0.1667, 0.6667, 0.3544], ["H", 0.3333, 0.0, 0.3544], ["H", 0.1667, 0.1667, 0.3544], ["H", 0.3333, 0.5, 0.3544], ["H", 0.5, 0.8333, 0.3544], ["H", 0.5, 0.3333, 0.3544], ["H", 0.6667, 0.6667, 0.3544], ["H", 0.8333, 0.0, 0.3544], ["H", 0.6667, 0.1667, 0.3544], ["H", 0.8333, 0.5, 0.3544], ["H", 0.0, 0.8333, 0.3544], ["H", 0.0, 0.3333, 0.3544], ["Si", 0.9983, 0.495, 0.0012], ["Si", 0.173, 0.8343, 0.0014], ["Si", 0.0032, 0.9986, 0.9995], ["Si", 0.1713, 0.3347, 0.9989], ["Si", 0.333, 0.6656, 0.9991], ["Si", 0.337, 0.1696, 0.9995], ["Si", 0.504, 0.5053, 0.9983], ["Si", 0.6757, 0.8382, 0.0004], ["Si", 0.5024, 0.9989, 0.0003], ["Si", 0.6652, 0.3268, 0.0012], ["Si", 0.839, 0.6664, 0.9984], ["Si", 0.8369, 0.1648, 0.0004], ["C", 0.1671, 0.6636, 0.0144], ["C", 0.3382, 0.0039, 0.0147], ["C", 0.1691, 0.167, 0.0131], ["C", 0.3363, 0.5009, 0.0137], ["C", 0.5022, 0.8315, 0.0134], ["C", 0.5022, 0.3366, 0.0136], ["C", 0.6721, 0.6679, 0.013], ["C", 0.8393, 0.0012, 0.0151], ["C", 0.6694, 0.1639, 0.0148], ["C", 0.8324, 0.4979, 0.014], ["C", 0.0024, 0.8323, 0.0139], ["C", 0.0038, 0.3318, 0.0143], ["Si", 0.1669, 0.6659, 0.0572], ["Si", 0.3344, 0.0012, 0.0572], ["Si", 0.1669, 0.1667, 0.0566], ["Si", 0.3339, 0.5002, 0.0567], ["Si", 0.5001, 0.8328, 0.0567], ["Si", 0.5001, 0.3342, 0.0568], ["Si", 0.6676, 0.6666, 0.0565], ["Si", 0.8345, 0.0002, 0.0574], ["Si", 0.6671, 0.166, 0.0573], ["Si", 0.833, 0.5, 0.057], ["Si", 0.9998, 0.833, 0.0569], ["Si", 0.001, 0.333, 0.0571], ["C", 0.1667, 0.5, 0.0712], ["C", 0.3333, 0.8333, 0.0712], ["C", 0.1667, 1.0, 0.0712], ["C", 0.3333, 0.3333, 0.0712], ["C", 0.5, 0.6667, 0.0712], ["C", 0.5, 0.1667, 0.0712], ["C", 0.6667, 0.5, 0.0712], ["C", 0.8333, 0.8333, 0.0712], ["C", 0.6667, 1.0, 0.0712], ["C", 0.8333, 0.3333, 0.0712], ["C", 0.0, 0.6667, 0.0712], ["C", 0.0, 0.1667, 0.0712], ["Si", 0.1667, 0.5, 0.1142], ["Si", 0.3333, 0.8333, 0.1142], ["Si", 0.1667, 1.0, 0.1142], ["Si", 0.3333, 0.3333, 0.1142], ["Si", 0.5, 0.6667, 0.1142], ["Si", 0.5, 0.1667, 0.1142], ["Si", 0.6667, 0.5, 0.1142], ["Si", 0.8333, 0.8333, 0.1142], ["Si", 0.6667, 1.0, 0.1142], ["Si", 0.8333, 0.3333, 0.1142], ["Si", 0.0, 0.6667, 0.1142], ["Si", 0.0, 0.1667, 0.1142], ["C", 0.1667, 0.6667, 0.1285], ["C", 0.3333, 0.0, 0.1285], ["C", 0.1667, 0.1667, 0.1285], ["C", 0.3333, 0.5, 0.1285], ["C", 0.5, 0.8333, 0.1285], ["C", 0.5, 0.3333, 0.1285], ["C", 0.6667, 0.6667, 0.1285], ["C", 0.8333, 0.0, 0.1285], ["C", 0.6667, 0.1667, 0.1285], ["C", 0.8333, 0.5, 0.1285], ["C", 0.0, 0.8333, 0.1285], ["C", 0.0, 0.3333, 0.1285], ["Si", 0.1667, 0.6667, 0.1713], ["Si", 0.3333, 0.0, 0.1713], ["Si", 0.1667, 0.1667, 0.1713], ["Si", 0.3333, 0.5, 0.1713], ["Si", 0.5, 0.8333, 0.1713], ["Si", 0.5, 0.3333, 0.1713], ["Si", 0.6667, 0.6667, 0.1713], ["Si", 0.8333, 0.0, 0.1713], ["Si", 0.6667, 0.1667, 0.1713], ["Si", 0.8333, 0.5, 0.1713], ["Si", 0.0, 0.8333, 0.1713], ["Si", 0.0, 0.3333, 0.1713], ["C", 1.0, 0.5, 0.1854], ["C", 0.1667, 0.8333, 0.1854], ["C", 0.0, 0.0, 0.1854], ["C", 0.1667, 0.3333, 0.1854], ["C", 0.3333, 0.6667, 0.1854], ["C", 0.3333, 0.1667, 0.1854], ["C", 0.5, 0.5, 0.1854], ["C", 0.6667, 0.8333, 0.1854], ["C", 0.5, 1.0, 0.1854], ["C", 0.6667, 0.3333, 0.1854], ["C", 0.8333, 0.6667, 0.1854], ["C", 0.8333, 0.1667, 0.1854], ["Si", 1.0, 0.5, 0.2284], ["Si", 0.1667, 0.8333, 0.2284], ["Si", 0.0, 0.0, 0.2284], ["Si", 0.1667, 0.3333, 0.2284], ["Si", 0.3333, 0.6667, 0.2284], ["Si", 0.3333, 0.1667, 0.2284], ["Si", 0.5, 0.5, 0.2284], ["Si", 0.6667, 0.8333, 0.2284], ["Si", 0.5, 1.0, 0.2284], ["Si", 0.6667, 0.3333, 0.2284], ["Si", 0.8333, 0.6667, 0.2284], ["Si", 0.8333, 0.1667, 0.2284], ["C", 0.1667, 0.6667, 0.2427], ["C", 0.3333, 0.0, 0.2427], ["C", 0.1667, 0.1667, 0.2427], ["C", 0.3333, 0.5, 0.2427], ["C", 0.5, 0.8333, 0.2427], ["C", 0.5, 0.3333, 0.2427], ["C", 0.6667, 0.6667, 0.2427], ["C", 0.8333, 0.0, 0.2427], ["C", 0.6667, 0.1667, 0.2427], ["C", 0.8333, 0.5, 0.2427], ["C", 0.0, 0.8333, 0.2427], ["C", 0.0, 0.3333, 0.2427], ["H", 0.1667, 0.6667, 0.2669], ["H", 0.3333, 0.0, 0.2669], ["H", 0.1667, 0.1667, 0.2669], ["H", 0.3333, 0.5, 0.2669], ["H", 0.5, 0.8333, 0.2669], ["H", 0.5, 0.3333, 0.2669], ["H", 0.6667, 0.6667, 0.2669], ["H", 0.8333, 0.0, 0.2669], ["H", 0.6667, 0.1667, 0.2669], ["H", 0.8333, 0.5, 0.2669], ["H", 0.0, 0.8333, 0.2669], ["H", 0.0, 0.3333, 0.2669], ["Lu", 0.9405, 0.6258, 0.6921], ["O", 0.8323, 0.8281, 0.8166], ["O", 0.663, 0.3588, 0.6573], ["O", 0.0042, 0.5045, 0.6585], ["Zr", 0.9318, 0.7074, 0.8119], ["O", 0.9776, 0.9405, 0.902], ["O", 0.4983, 0.513, 0.6606], ["Zr", 0.6901, 0.4443, 0.7447], ["O", 0.6566, 0.3066, 0.9641], ["O", 0.8249, 0.6197, 0.7735], ["O", 0.9536, 0.0324, 0.7702], ["O", 0.8653, 0.6629, 0.8589], ["Zr", 0.629, 0.0087, 0.8721], ["O", 0.3426, 0.5398, 0.9072], ["Lu", 0.7942, 0.0059, 0.8027], ["O", 0.3922, 0.8897, 0.7773], ["Lu", 0.485, 0.0883, 0.7507], ["O", 0.1232, 0.6249, 0.7136], ["O", 0.9825, 0.5384, 0.8152], ["O", 0.0285, 0.8175, 0.7235], ["Lu", 0.5214, 0.7091, 0.9351], ["O", 0.8122, 0.3909, 0.8676], ["O", 0.8239, 0.4186, 0.7174], ["Lu", 0.1432, 0.4507, 0.8047], ["O", 0.3447, 0.1105, 0.8342], ["O", 0.112, 0.8529, 0.7905], ["Lu", 0.6587, 0.4692, 0.8708], ["O", 0.6022, 0.396, 0.8278], ["O", 0.6445, 0.8433, 0.6573], ["Lu", 0.0269, 0.5879, 0.8651], ["O", 0.5006, 0.0021, 0.9632], ["Lu", 0.1836, 0.5244, 0.6835], ["O", 0.3273, 0.9311, 0.7181], ["Zr", 0.4352, 0.3285, 0.7988], ["O", 0.3311, 0.1586, 0.6586], ["O", 0.5248, 0.2786, 0.7177], ["Lu", 0.9617, 0.1052, 0.6903], ["O", 0.1727, 0.1681, 0.7087], ["Lu", 0.3488, 0.3428, 0.9277], ["O", 0.1617, 0.8246, 0.8529], ["Zr", 0.4609, 0.6537, 0.7657], ["O", 0.5921, 0.6378, 0.8717], ["Zr", 0.2103, 0.0429, 0.8698], ["O", 0.2435, 0.5895, 0.766], ["Lu", 0.137, 0.4821, 0.9324], ["O", 0.6228, 0.0563, 0.7195], ["O", 0.8046, 0.8976, 0.7077], ["Zr", 0.6592, 0.7067, 0.687], ["O", 0.3283, 0.66, 0.9614], ["O", 0.4001, 0.5988, 0.8145], ["Lu", 0.4725, 0.8755, 0.6936], ["O", 0.0262, 0.6125, 0.9133], ["O", 0.1652, 0.4812, 0.8557], ["Lu", 0.3594, 0.9231, 0.8228], ["O", 0.5583, 0.3589, 0.9132], ["O", 0.8422, 0.1544, 0.9636], ["O", 0.2872, 0.0095, 0.9109], ["O", 0.8402, 0.1772, 0.6608], ["Lu", 0.1809, 0.9763, 0.692], ["Lu", 0.8203, 0.8401, 0.8663], ["Lu", 0.7651, 0.3136, 0.8201], ["O", 0.7311, 0.6178, 0.7173], ["O", 0.4812, 0.6814, 0.7155], ["O", 0.8159, 0.6817, 0.6587], ["O", 0.5142, 0.0264, 0.6587], ["O", 0.6144, 0.1313, 0.9022], ["O", 0.349, 0.1862, 0.962], ["Lu", 0.1319, 0.0682, 0.7961], ["O", 0.503, 0.5219, 0.9607], ["Lu", 0.3806, 0.3171, 0.6905], ["Lu", 0.8504, 0.822, 0.7488], ["O", 0.2449, 0.2422, 0.8844], ["O", 0.1663, 0.3329, 0.6606], ["Lu", 0.0619, 0.8341, 0.9315], ["O", 0.9887, 0.2363, 0.9088], ["O", 0.4386, 0.8191, 0.8615], ["O", 0.3386, 0.1524, 0.7735], ["O", 0.6415, 0.2891, 0.777], ["Lu", 0.0479, 0.2296, 0.8622], ["Lu", 0.6937, 0.2307, 0.6882], ["O", 0.504, 0.483, 0.7652], ["O", 0.3383, 0.6916, 0.6581], ["Lu", 0.1867, 0.7645, 0.7512], ["Zr", 0.3981, 0.6139, 0.8595], ["O", 0.8155, 0.0383, 0.8548], ["O", 0.9809, 0.4743, 0.9641], ["O", 0.6934, 0.8511, 0.9635], ["O", 0.6502, 0.8265, 0.7719], ["O", 0.0011, 0.9912, 0.9618], ["O", 0.2373, 0.3018, 0.8094], ["O", 0.0115, 0.999, 0.6583], ["Zr", 0.4817, 0.1323, 0.9338], ["Zr", 0.8786, 0.0423, 0.9318], ["O", 0.9339, 0.251, 0.813], ["O", 0.1874, 0.839, 0.9655], ["O", 0.1828, 0.3442, 0.9612], ["O", 0.6086, 0.0731, 0.8288], ["O", 0.055, 0.0419, 0.8434], ["Lu", 0.8107, 0.4709, 0.9361], ["O", 0.6911, 0.8999, 0.9052], ["O", 0.8526, 0.6611, 0.9603], ["O", 0.1399, 0.8152, 0.6589]]}, "structure_after_r2scan": {"lattice_angstrom": [[9.228, 5.328, 0.0], [-9.228, 5.328, 0.0], [0.0, 0.0, 44.103]], "sites_fractional": [["Si", 0.0002, 0.5003, 0.6207], ["Si", 0.1601, 0.8277, 0.6213], ["Si", 0.9993, 0.9982, 0.6213], ["Si", 0.1665, 0.3324, 0.6224], ["Si", 0.3335, 0.6734, 0.6202], ["Si", 0.331, 0.1632, 0.6212], ["Si", 0.4968, 0.5008, 0.6221], ["Si", 0.6612, 0.837, 0.6208], ["Si", 0.5, 0.0055, 0.6215], ["Si", 0.6671, 0.3408, 0.6213], ["Si", 0.8298, 0.6702, 0.6211], ["Si", 0.8329, 0.1689, 0.6232], ["C", 0.165, 0.6661, 0.6062], ["C", 0.3299, 0.9974, 0.6075], ["C", 0.1658, 0.1668, 0.6076], ["C", 0.3316, 0.5021, 0.608], ["C", 0.4987, 0.8386, 0.6064], ["C", 0.4967, 0.334, 0.6076], ["C", 0.6625, 0.6683, 0.6075], ["C", 0.8324, 0.0018, 0.6083], ["C", 0.668, 0.1715, 0.6079], ["C", 0.8347, 0.5049, 0.6072], ["C", 0.9972, 0.8331, 0.6066], ["C", 0.9996, 0.3324, 0.608], ["Si", 0.1663, 0.6665, 0.564], ["Si", 0.3326, 0.9992, 0.5645], ["Si", 0.1665, 0.1668, 0.5646], ["Si", 0.3328, 0.5, 0.5647], ["Si", 0.4997, 0.8344, 0.564], ["Si", 0.4991, 0.3334, 0.5646], ["Si", 0.6657, 0.6667, 0.5644], ["Si", 0.8332, 0.0005, 0.5648], ["Si", 0.6673, 0.1675, 0.5648], ["Si", 0.8339, 0.5011, 0.5644], ["Si", 0.9994, 0.8331, 0.5642], ["Si", 0.9998, 0.3327, 0.5647], ["C", 0.1667, 0.5, 0.5501], ["C", 0.3333, 0.8333, 0.5501], ["C", 0.1667, 1.0, 0.5501], ["C", 0.3333, 0.3333, 0.5501], ["C", 0.5, 0.6667, 0.5501], ["C", 0.5, 0.1667, 0.5501], ["C", 0.6667, 0.5, 0.5501], ["C", 0.8333, 0.8333, 0.5501], ["C", 0.6667, 1.0, 0.5501], ["C", 0.8333, 0.3333, 0.5501], ["C", 0.0, 0.6667, 0.5501], ["C", 0.0, 0.1667, 0.5501], ["Si", 0.1667, 0.5, 0.5072], ["Si", 0.3333, 0.8333, 0.5072], ["Si", 0.1667, 1.0, 0.5072], ["Si", 0.3333, 0.3333, 0.5072], ["Si", 0.5, 0.6667, 0.5072], ["Si", 0.5, 0.1667, 0.5072], ["Si", 0.6667, 0.5, 0.5072], ["Si", 0.8333, 0.8333, 0.5072], ["Si", 0.6667, 1.0, 0.5072], ["Si", 0.8333, 0.3333, 0.5072], ["Si", 0.0, 0.6667, 0.5072], ["Si", 0.0, 0.1667, 0.5072], ["C", 0.1667, 0.6667, 0.4929], ["C", 0.3333, 0.0, 0.4929], ["C", 0.1667, 0.1667, 0.4929], ["C", 0.3333, 0.5, 0.4929], ["C", 0.5, 0.8333, 0.4929], ["C", 0.5, 0.3333, 0.4929], ["C", 0.6667, 0.6667, 0.4929], ["C", 0.8333, 0.0, 0.4929], ["C", 0.6667, 0.1667, 0.4929], ["C", 0.8333, 0.5, 0.4929], ["C", 0.0, 0.8333, 0.4929], ["C", 0.0, 0.3333, 0.4929], ["Si", 0.1667, 0.6667, 0.4501], ["Si", 0.3333, 0.0, 0.4501], ["Si", 0.1667, 0.1667, 0.4501], ["Si", 0.3333, 0.5, 0.4501], ["Si", 0.5, 0.8333, 0.4501], ["Si", 0.5, 0.3333, 0.4501], ["Si", 0.6667, 0.6667, 0.4501], ["Si", 0.8333, 0.0, 0.4501], ["Si", 0.6667, 0.1667, 0.4501], ["Si", 0.8333, 0.5, 0.4501], ["Si", 0.0, 0.8333, 0.4501], ["Si", 0.0, 0.3333, 0.4501], ["C", 1.0, 0.5, 0.4359], ["C", 0.1667, 0.8333, 0.4359], ["C", 0.0, 0.0, 0.4359], ["C", 0.1667, 0.3333, 0.4359], ["C", 0.3333, 0.6667, 0.4359], ["C", 0.3333, 0.1667, 0.4359], ["C", 0.5, 0.5, 0.4359], ["C", 0.6667, 0.8333, 0.4359], ["C", 0.5, 1.0, 0.4359], ["C", 0.6667, 0.3333, 0.4359], ["C", 0.8333, 0.6667, 0.4359], ["C", 0.8333, 0.1667, 0.4359], ["Si", 1.0, 0.5, 0.393], ["Si", 0.1667, 0.8333, 0.393], ["Si", 0.0, 0.0, 0.393], ["Si", 0.1667, 0.3333, 0.393], ["Si", 0.3333, 0.6667, 0.393], ["Si", 0.3333, 0.1667, 0.393], ["Si", 0.5, 0.5, 0.393], ["Si", 0.6667, 0.8333, 0.393], ["Si", 0.5, 1.0, 0.393], ["Si", 0.6667, 0.3333, 0.393], ["Si", 0.8333, 0.6667, 0.393], ["Si", 0.8333, 0.1667, 0.393], ["C", 0.1667, 0.6667, 0.3787], ["C", 0.3333, 0.0, 0.3787], ["C", 0.1667, 0.1667, 0.3787], ["C", 0.3333, 0.5, 0.3787], ["C", 0.5, 0.8333, 0.3787], ["C", 0.5, 0.3333, 0.3787], ["C", 0.6667, 0.6667, 0.3787], ["C", 0.8333, 0.0, 0.3787], ["C", 0.6667, 0.1667, 0.3787], ["C", 0.8333, 0.5, 0.3787], ["C", 0.0, 0.8333, 0.3787], ["C", 0.0, 0.3333, 0.3787], ["H", 0.1667, 0.6667, 0.3544], ["H", 0.3333, 0.0, 0.3544], ["H", 0.1667, 0.1667, 0.3544], ["H", 0.3333, 0.5, 0.3544], ["H", 0.5, 0.8333, 0.3544], ["H", 0.5, 0.3333, 0.3544], ["H", 0.6667, 0.6667, 0.3544], ["H", 0.8333, 0.0, 0.3544], ["H", 0.6667, 0.1667, 0.3544], ["H", 0.8333, 0.5, 0.3544], ["H", 0.0, 0.8333, 0.3544], ["H", 0.0, 0.3333, 0.3544], ["Si", 0.996, 0.4922, 0.002], ["Si", 0.1728, 0.8269, 0.0007], ["Si", 0.0019, 0.9989, 0.9994], ["Si", 0.1671, 0.3379, 0.9992], ["Si", 0.3445, 0.6703, 0.0015], ["Si", 0.3313, 0.1666, 0.9998], ["Si", 0.5006, 0.4986, 0.9986], ["Si", 0.6728, 0.836, 0.0003], ["Si", 0.5009, 0.0004, 0.9999], ["Si", 0.6624, 0.3258, 0.9997], ["Si", 0.8357, 0.6641, 0.9979], ["Si", 0.8343, 0.1629, 0.0], ["C", 0.1692, 0.6599, 0.0147], ["C", 0.3335, 0.9998, 0.0142], ["C", 0.166, 0.1682, 0.0132], ["C", 0.3367, 0.4999, 0.0143], ["C", 0.5062, 0.8371, 0.0147], ["C", 0.4996, 0.3322, 0.0136], ["C", 0.6691, 0.6653, 0.0126], ["C", 0.8372, 0.999, 0.0147], ["C", 0.6683, 0.1648, 0.0143], ["C", 0.8303, 0.4968, 0.0136], ["C", 0.003, 0.8309, 0.0128], ["C", 0.9994, 0.3294, 0.0148], ["Si", 0.1672, 0.6651, 0.0574], ["Si", 0.3333, 0.0003, 0.0569], ["Si", 0.1662, 0.1671, 0.0566], ["Si", 0.3338, 0.4996, 0.057], ["Si", 0.5014, 0.8344, 0.0573], ["Si", 0.4998, 0.3333, 0.0567], ["Si", 0.6671, 0.6661, 0.0564], ["Si", 0.8341, 0.9999, 0.0572], ["Si", 0.667, 0.1663, 0.057], ["Si", 0.8321, 0.4994, 0.0569], ["Si", 0.0001, 0.8328, 0.0565], ["Si", 1.0, 0.3322, 0.0573], ["C", 0.1667, 0.5, 0.0712], ["C", 0.3333, 0.8333, 0.0712], ["C", 0.1667, 1.0, 0.0712], ["C", 0.3333, 0.3333, 0.0712], ["C", 0.5, 0.6667, 0.0712], ["C", 0.5, 0.1667, 0.0712], ["C", 0.6667, 0.5, 0.0712], ["C", 0.8333, 0.8333, 0.0712], ["C", 0.6667, 1.0, 0.0712], ["C", 0.8333, 0.3333, 0.0712], ["C", 0.0, 0.6667, 0.0712], ["C", 0.0, 0.1667, 0.0712], ["Si", 0.1667, 0.5, 0.1142], ["Si", 0.3333, 0.8333, 0.1142], ["Si", 0.1667, 1.0, 0.1142], ["Si", 0.3333, 0.3333, 0.1142], ["Si", 0.5, 0.6667, 0.1142], ["Si", 0.5, 0.1667, 0.1142], ["Si", 0.6667, 0.5, 0.1142], ["Si", 0.8333, 0.8333, 0.1142], ["Si", 0.6667, 1.0, 0.1142], ["Si", 0.8333, 0.3333, 0.1142], ["Si", 0.0, 0.6667, 0.1142], ["Si", 0.0, 0.1667, 0.1142], ["C", 0.1667, 0.6667, 0.1285], ["C", 0.3333, 0.0, 0.1285], ["C", 0.1667, 0.1667, 0.1285], ["C", 0.3333, 0.5, 0.1285], ["C", 0.5, 0.8333, 0.1285], ["C", 0.5, 0.3333, 0.1285], ["C", 0.6667, 0.6667, 0.1285], ["C", 0.8333, 0.0, 0.1285], ["C", 0.6667, 0.1667, 0.1285], ["C", 0.8333, 0.5, 0.1285], ["C", 0.0, 0.8333, 0.1285], ["C", 0.0, 0.3333, 0.1285], ["Si", 0.1667, 0.6667, 0.1713], ["Si", 0.3333, 0.0, 0.1713], ["Si", 0.1667, 0.1667, 0.1713], ["Si", 0.3333, 0.5, 0.1713], ["Si", 0.5, 0.8333, 0.1713], ["Si", 0.5, 0.3333, 0.1713], ["Si", 0.6667, 0.6667, 0.1713], ["Si", 0.8333, 0.0, 0.1713], ["Si", 0.6667, 0.1667, 0.1713], ["Si", 0.8333, 0.5, 0.1713], ["Si", 0.0, 0.8333, 0.1713], ["Si", 0.0, 0.3333, 0.1713], ["C", 1.0, 0.5, 0.1854], ["C", 0.1667, 0.8333, 0.1854], ["C", 0.0, 0.0, 0.1854], ["C", 0.1667, 0.3333, 0.1854], ["C", 0.3333, 0.6667, 0.1854], ["C", 0.3333, 0.1667, 0.1854], ["C", 0.5, 0.5, 0.1854], ["C", 0.6667, 0.8333, 0.1854], ["C", 0.5, 1.0, 0.1854], ["C", 0.6667, 0.3333, 0.1854], ["C", 0.8333, 0.6667, 0.1854], ["C", 0.8333, 0.1667, 0.1854], ["Si", 1.0, 0.5, 0.2284], ["Si", 0.1667, 0.8333, 0.2284], ["Si", 0.0, 0.0, 0.2284], ["Si", 0.1667, 0.3333, 0.2284], ["Si", 0.3333, 0.6667, 0.2284], ["Si", 0.3333, 0.1667, 0.2284], ["Si", 0.5, 0.5, 0.2284], ["Si", 0.6667, 0.8333, 0.2284], ["Si", 0.5, 1.0, 0.2284], ["Si", 0.6667, 0.3333, 0.2284], ["Si", 0.8333, 0.6667, 0.2284], ["Si", 0.8333, 0.1667, 0.2284], ["C", 0.1667, 0.6667, 0.2427], ["C", 0.3333, 0.0, 0.2427], ["C", 0.1667, 0.1667, 0.2427], ["C", 0.3333, 0.5, 0.2427], ["C", 0.5, 0.8333, 0.2427], ["C", 0.5, 0.3333, 0.2427], ["C", 0.6667, 0.6667, 0.2427], ["C", 0.8333, 0.0, 0.2427], ["C", 0.6667, 0.1667, 0.2427], ["C", 0.8333, 0.5, 0.2427], ["C", 0.0, 0.8333, 0.2427], ["C", 0.0, 0.3333, 0.2427], ["H", 0.1667, 0.6667, 0.2669], ["H", 0.3333, 0.0, 0.2669], ["H", 0.1667, 0.1667, 0.2669], ["H", 0.3333, 0.5, 0.2669], ["H", 0.5, 0.8333, 0.2669], ["H", 0.5, 0.3333, 0.2669], ["H", 0.6667, 0.6667, 0.2669], ["H", 0.8333, 0.0, 0.2669], ["H", 0.6667, 0.1667, 0.2669], ["H", 0.8333, 0.5, 0.2669], ["H", 0.0, 0.8333, 0.2669], ["H", 0.0, 0.3333, 0.2669], ["Lu", 0.9267, 0.5953, 0.6913], ["O", 0.8128, 0.7976, 0.8147], ["O", 0.6736, 0.3604, 0.6576], ["O", 0.0099, 0.5002, 0.658], ["Zr", 0.9168, 0.6803, 0.8127], ["O", 0.961, 0.92, 0.9015], ["O", 0.4951, 0.5045, 0.6602], ["Zr", 0.6715, 0.4209, 0.7446], ["O", 0.6502, 0.3116, 0.9622], ["O", 0.8022, 0.5831, 0.7739], ["O", 0.939, 0.0111, 0.7699], ["O", 0.8354, 0.6338, 0.8581], ["Zr", 0.608, 0.9811, 0.8726], ["O", 0.3196, 0.54, 0.9096], ["Lu", 0.7702, 0.9704, 0.7997], ["O", 0.3609, 0.8866, 0.7789], ["Lu", 0.4604, 0.0739, 0.7502], ["O", 0.1045, 0.5901, 0.7157], ["O", 0.9314, 0.4883, 0.8183], ["O", 0.0159, 0.7922, 0.7202], ["Lu", 0.5322, 0.6831, 0.9328], ["O", 0.7981, 0.4048, 0.8878], ["O", 0.8053, 0.3965, 0.717], ["Lu", 0.104, 0.4231, 0.8054], ["O", 0.3025, 0.0786, 0.8376], ["O", 0.0611, 0.8262, 0.7822], ["Lu", 0.6278, 0.44, 0.8728], ["O", 0.5721, 0.3593, 0.8289], ["O", 0.6438, 0.8365, 0.658], ["Lu", 0.0022, 0.5661, 0.8674], ["O", 0.4947, 0.0079, 0.9632], ["Lu", 0.1912, 0.5197, 0.6837], ["O", 0.3131, 0.9094, 0.7169], ["Zr", 0.4032, 0.3359, 0.8023], ["O", 0.3265, 0.1517, 0.6586], ["O", 0.5031, 0.2569, 0.7169], ["Lu", 0.9423, 0.0845, 0.6917], ["O", 0.1577, 0.1532, 0.7085], ["Lu", 0.31, 0.3307, 0.9302], ["O", 0.1177, 0.7672, 0.8415], ["Zr", 0.4419, 0.6253, 0.7614], ["O", 0.5669, 0.6091, 0.8792], ["Zr", 0.1839, 0.0499, 0.8741], ["O", 0.2369, 0.5821, 0.7716], ["Lu", 0.1779, 0.5788, 0.94], ["O", 0.6086, 0.0408, 0.7202], ["O", 0.7949, 0.8758, 0.7093], ["Zr", 0.6615, 0.692, 0.6855], ["O", 0.3702, 0.6848, 0.9641], ["O", 0.4023, 0.5351, 0.8191], ["Lu", 0.4687, 0.8634, 0.6929], ["O", 0.0442, 0.6407, 0.9134], ["O", 0.1408, 0.4629, 0.8543], ["Lu", 0.3403, 0.9068, 0.825], ["O", 0.492, 0.3191, 0.9104], ["O", 0.8369, 0.1517, 0.9632], ["O", 0.2596, 0.9981, 0.9121], ["O", 0.8349, 0.1692, 0.6613], ["Lu", 0.1693, 0.9622, 0.6905], ["Lu", 0.8024, 0.8159, 0.8657], ["Lu", 0.7236, 0.2775, 0.8157], ["O", 0.7152, 0.5954, 0.7173], ["O", 0.4473, 0.6478, 0.714], ["O", 0.8162, 0.6753, 0.6586], ["O", 0.5097, 0.018, 0.6587], ["O", 0.572, 0.1025, 0.8995], ["O", 0.3289, 0.1758, 0.9624], ["Lu", 0.116, 0.0444, 0.7974], ["O", 0.4949, 0.5018, 0.9608], ["Lu", 0.3638, 0.3079, 0.6902], ["Lu", 0.8552, 0.7964, 0.7499], ["O", 0.202, 0.2371, 0.8856], ["O", 0.1734, 0.3323, 0.6604], ["Lu", 0.0514, 0.8379, 0.9349], ["O", 0.8915, 0.1598, 0.8998], ["O", 0.4199, 0.7891, 0.8593], ["O", 0.3311, 0.1568, 0.7773], ["O", 0.6445, 0.2548, 0.7727], ["Lu", 0.9979, 0.1975, 0.8583], ["Lu", 0.6757, 0.2124, 0.6879], ["O", 0.483, 0.4579, 0.7637], ["O", 0.3368, 0.6893, 0.6574], ["Lu", 0.1705, 0.7481, 0.7501], ["Zr", 0.3725, 0.5818, 0.8614], ["O", 0.7721, 0.9887, 0.8492], ["O", 0.9832, 0.4754, 0.9648], ["O", 0.6857, 0.8438, 0.963], ["O", 0.6223, 0.796, 0.7706], ["O", 0.9983, 0.9923, 0.9615], ["O", 0.1885, 0.2719, 0.81], ["O", 0.0039, 0.9916, 0.6584], ["Zr", 0.4661, 0.1312, 0.9329], ["Zr", 0.8493, 0.02, 0.9326], ["O", 0.8978, 0.2201, 0.8137], ["O", 0.1825, 0.8038, 0.9646], ["O", 0.1726, 0.3618, 0.962], ["O", 0.5772, 0.0585, 0.8319], ["O", 0.0241, 0.0161, 0.8444], ["Lu", 0.8229, 0.4655, 0.9352], ["O", 0.6717, 0.8731, 0.9044], ["O", 0.8459, 0.6579, 0.9598], ["O", 0.1399, 0.8085, 0.6578]]}, "definitions": "The barrier for holes is the channel's valence edge less the insulator's, and that for electrons is the insulator's conduction edge less the channel's. By our own rule, the glass's valence edge passes over one filled level for every 20 anions, which in oxides usually puts it 0.2 to 0.7 eV under the highest, and with nitrogen can put it further. Its conduction edge passes over up to as many empty levels that are spread over fewer than ten atoms.", "run_times": ["r²SCAN and HSE06 on the channel's crystal (8 atoms): 8 s on 16 vCPUs (Intel Xeon).", "melt, quench and vibrations of the glass with PET-MAD, 6 runs (98 atoms): 1,719 to 1,880 s each on 4 vCPUs (AMD EPYC).", "r²SCAN relaxation of the glass in the DFT code, 6 runs (98 atoms): 248 to 1,108 s each on 16 vCPUs (AMD EPYC, Intel Xeon).", "levels of the glass in the DFT code, once with HSE06 and twice with dielectric-dependent PBE0, 6 runs (98 atoms): 368 to 1,515 s each on 16 vCPUs (AMD EPYC, Intel Xeon).", "melt and quench of the insulator on the channel with PET-MAD, 10 runs (270 atoms): 746 to 1,588 s each on 16 vCPUs (AMD EPYC, Intel Xeon).", "r²SCAN relaxation of the stack in the DFT code, 10 runs (366 atoms): 353 to 1,297 s each on 16 vCPUs (Intel Xeon)."]}